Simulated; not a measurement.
{"formula": "Y", "space_group": "P6_3/mmc", "property": "sound speeds, the Debye temperature, and rough estimates of the thermal conductivity", "method": {"name": "Christoffel's equation for sound, starting from the crystal as relaxed in PBE", "program": "dft", "run_in": "PBE", "by_quantity": ["Debye temperature, longitudinal speed of sound, transverse speed of sound: PBE, from the elastic constants"], "in_general": "The elastic constants, from strained cells in the ground state's own method, give the speeds and the Debye temperature. Cahill's model gives the conductivity of a glass, and Slack's formula a rough one for the crystal, with no scattering calculated and the anharmonicity guessed from Poisson's ratio. In our test on 51 measured crystals, with r²SCAN's elastic constants, Slack's was typically off by a factor of 2.6, either way. The ground state's own program gives the stresses. Our own scripts fit the elastic constants to them, and apply the published formulas."}, "values": {"longitudinal_sound_speed_of_a_polycrystal_in_km/s": 4.13, "shear_sound_speed_of_a_polycrystal_in_km/s": 2.43, "Debye_mean_of_the_sound_speeds_in_km/s": 2.69, "highest_sound_speed_in_any_direction_in_km/s": 4.24, "lowest_sound_speed_in_any_direction_in_km/s": 2.37, "acoustic_impedance_of_a_polycrystal_in_MRayl": 18.5, "Debye_temperature_from_the_elastic_constants_in_K": 250, "least_lattice_thermal_conductivity_at_300_K_by_Cahill's_model_in_W/(m_K)": 0.47, "lattice_thermal_conductivity_at_300_K_by_Slack's_formula_in_W/(m_K)": null}, "structure": {"cell": {"a": 3.657, "c": 5.676}, "sites": [["Y", "2c", "1/3", "2/3", 0.25]], "relaxed_in": "PBE", "starting_structure": "a measured one from the Crystallography Open Database"}, "notes_on_the_results": {"notes": ["Sound, from the elastic constants by the DFT code's PBE: in a polycrystal 4.13 km/s lengthwise and 2.43 in shear, from a bulk modulus of 41.2 GPa, a shear modulus of 26.4 GPa and a density of 4.49 g/cm³. Its acoustic impedance is 18.5 MRayl.", "The three waves' speeds in km/s are 4.15, 2.41 and 2.37 along a; 4.24, 2.37 and 2.37 along c. Over all directions they range from 2.37 to 4.24.", "Debye temperature: 250 K, from a mean speed of 2.69 km/s, which is over the single crystal's directions and weights the slowest waves most.", "Cahill's model gives 0.47 W/(m K) at 300 K for the conductivity that its lattice would have as a glass, which is roughly the least that it could have.", "In PBE it is a metal, whose electrons carry and scatter heat, so Slack's estimate is left out."]}, "run_times": {"this_calculation": ["PBE relaxation in a fixed cell for the elastic constants, 2 runs (2 atoms, 7,260 k-points, 1 step): 3 to 5 s each on 4 vCPUs.", "PBE relaxation in a fixed cell for the elastic constants, 2 runs (2 atoms, 7,260 k-points, 3 steps): 10 to 16 s each on 16 vCPUs.", "Together these used 7.5 vCPU-minutes."]}}